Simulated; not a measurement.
{"formula": "Rb4Ge(P2S6)2", "space_group": "C2/c", "property": "Bader charges", "method": {"name": "r²SCAN+rVV10, with Bader's analysis of the density", "program": "our DFT code", "known_error": "In our tests on over 100 crystals, our DFT code's and VASP's mean charges of an element differed by 0.01 e in the median, and by about 0.3 e at most, in perchlorates, where our DFT code's match a calculation with all the electrons."}, "notes": ["Sites are numbered by element in the order of the structure's list, and are given only where an element's atoms differ by 0.05 e or more.", "A Bader charge is not an oxidation state: in a salt it's usually smaller, and in an alloy it also counts how the atoms share the space.", "Our own script averages the atoms' charges, and gives any maximum of the density on a bond between two like atoms of a non-metal or metalloid to those atoms.", "The remaining notes are on the crystal's structure and ground state.", "The gap in r²SCAN+rVV10 is typically 20 to 30% too narrow, by our tests."], "values": {"mean_charges_e": {"Rb": 0.84, "Ge": 1.39, "P": 1.47, "S": -0.89}, "charges_of_unlike_sites_e": {"S1": -0.98, "S2": -0.69, "S3": -0.96, "S4": -0.76, "S5": -0.98, "S6": -0.95}, "mean_basin_volumes_Å3": {"Rb": 28.0, "Ge": 12.6, "P": 10.8, "S": 32.9}}, "structure": {"cell": {"a": 12.175, "b": 7.989, "c": 23.532, "beta": 100.16}, "sites": [["Rb", "8f", 0.0913, 0.0756, 0.1874], ["Rb", "8f", 0.1873, 0.4783, 0.5479], ["Ge", "4e", 0, 0.5268, 0.25], ["P", "8f", 0.0913, 0.2959, 0.8726], ["P", "8f", 0.1483, 0.4357, 0.3843], ["S", "8f", 0.0442, 0.2997, 0.4204], ["S", "8f", 0.0693, 0.3414, 0.6809], ["S", "8f", 0.0705, 0.2141, 0.9484], ["S", "8f", 0.1425, 0.3686, 0.2936], ["S", "8f", 0.1843, 0.1656, 0.8267], ["S", "8f", 0.1938, 0.0624, 0.5779]], "relaxed_in": "r²SCAN+rVV10", "starting_structure": "a measured one from the Crystallography Open Database"}, "ground_state": {"method": "r²SCAN+rVV10", "program": "our DFT code", "energy_above_hull_meV_per_atom": 0, "magnetic_order": "none"}, "run_times": {"this_property": ["Our DFT code, r²SCAN+rVV10 single point with Bader charges (42 atoms, 36 k-points): 41 s on 16 vCPUs (AMD EPYC)."]}}